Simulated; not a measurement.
{"formula": "K4SnSiSe6", "space_group": "P1", "property": "Mössbauer parameters", "of": {"nucleus": "119Sn"}, "method": {"name": "r²SCAN+rVV10", "program": "dft", "known_error": "In our tests its isomer shifts missed 27 measured ones by 0.12 mm/s on average, and its splittings were typically a quarter off, and too large for tin(II)."}, "notes": ["The parameters are for atoms at rest. Velocities are for the γ ray of 23.87 keV. The splitting has the sign of eQVzz, for the excited level's tabulated quadrupole moment Q of −132 mb (Stone, IAEA, INDC(NDS)-0833, 2021).", "The isomer shift is against CaSnO₃ or SnO₂, from the density at the nucleus by a straight line that is fitted to the measured shifts of 27 sites. How well it ranks similar crystals hasn't been tested.", "Spin–orbit coupling is left out, which can move the gradients at and beside Sn. In our tests it moved some heavy elements' by next to nothing, and Bi's in Bi₂Se₃ by over half.", "Where the asymmetry is near 1, the signs and Vzz's axis say little.", "The remaining notes are on the crystal's structure and ground state.", "The gap in r²SCAN+rVV10 is typically 20 to 30% too narrow, by our tests."], "values": {"sites": {"Sn": {"isomer_shift_mm_per_s": 1.49, "quadrupole_splitting_mm_per_s": 1.11, "Vzz_1e21_V_per_m2": -11.9, "asymmetry": 0.89, "Vzz_axis": "at 29° to its shortest bond (to Se)"}}}, "structure": {"cell": {"a": 6.832, "b": 7.426, "c": 8.52, "alpha": 74.86, "beta": 73.42, "gamma": 67.15}, "sites": [["K", "1a", 0, 0, 0], ["K", "1a", 0.2061, 0.4099, 0.2294], ["K", "1a", 0.4726, 0.7321, 0.424], ["K", "1a", 0.7541, 0.6663, 0.7968], ["Sn", "1a", 0.4675, 0.2615, 0.7983], ["Si", "1a", 0.7564, 0.1395, 0.4234], ["Se", "1a", 0.2591, 0.611, 0.8261], ["Se", "1a", 0.4047, 0.1459, 0.5596], ["Se", "1a", 0.4776, -0.0002, 0.0459], ["Se", "1a", 0.7439, 0.3744, 0.1971], ["Se", "1a", 0.852, 0.2415, 0.6253], ["Se", "1a", 0.9533, 0.8259, 0.3966]], "relaxed_in": "r²SCAN+rVV10", "starting_structure": "a calculated one from the Open Quantum Materials Database"}, "ground_state": {"method": "r²SCAN+rVV10", "program": "dft", "energy_above_hull_meV_per_atom": 9, "magnetic_order": "none"}, "notes_on_the_results": {"notes": ["By Löwdin's projections, Sn's valence shell holds 1.22 s and 2.13 p electrons, of which the p orbital along the axis of Vzz holds 0.74 electrons, and the two across it 0.70 each on average. These counts move charge from anions to cations, so they compare only between sites with like neighbours, and to about 0.03 electron. In our tests an imbalance of under 0.2 electron followed the gradient poorly. In a few test crystals an s electron was worth about +3.6 mm/s of shift, and a p electron −0.4."]}, "run_times": {"this_property": ["r²SCAN+rVV10 single point with electric field gradients (12 atoms, 120 k-points): 39 s on 16 vCPUs (Intel Xeon).", "r²SCAN+rVV10 single point (12 atoms, 120 k-points): 43 s on 16 vCPUs (Intel Xeon).", "Together these used 22 vCPU-minutes."]}}